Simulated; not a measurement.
{"formula": "Ni2PtSe6", "space_group": "C2/m", "property": "plasma frequency and Fermi velocity", "method": {"name": "r²SCAN+rVV10", "program": "The DFT code and BoltzTraP2 26.3.1", "known_error": "In our tests on 28 metals, its plasma frequencies missed the measured ones by 13% in the median and were mostly too high, most of all in the magnets Fe and FeSn, at 1.7 and 2.6 times the measured."}, "notes": ["BoltzTraP2 interpolated the bands from 853 irreducible k-points. The sums over the Fermi surface are at 300 K, without spin–orbit coupling. The plasma frequency is Drude's, unscreened. All electrons are taken to have one mean free path λ, which isn't calculated. Correlations that make electrons heavier are left out."], "structure": {"cell": {"a": 11.901, "b": 3.619, "c": 7.982, "beta": 96.85}, "sites": [["Ni", "4i", 0.3296, 0, 0.6653], ["Pt", "2a", 0, 0, 0], ["Se", "4i", 0.1429, 0, 0.5212], ["Se", "4i", 0.1993, 0, 0.1444], ["Se", "4i", 0.477, 0, 0.2083]], "relaxed_in": "r²SCAN+rVV10", "starting_structure": "a calculated one from the Alexandria database"}, "values": {"plasma_frequency_eV": 3.5, "rms_fermi_velocity_1e5_m_per_s": 4.58, "resistivity_times_mean_free_path_1e-16_ohm_m2": 19.6, "lowest_plasma_frequency_eV": 3.33, "highest_plasma_frequency_eV": 3.67, "resistivity_times_mean_free_path_along_best_axis_1e-16_ohm_m2": 18.6, "resistivity_times_mean_free_path_along_worst_axis_1e-16_ohm_m2": 21.6}, "ground_state": {"method": "r²SCAN+rVV10", "program": "dft", "energy_above_hull_meV_per_atom": 15, "magnetic_order": "none"}, "notes_on_the_results": {"notes": ["The plasma frequency is 3.67 eV along b, 3.48 at 4° from [10−1] and 3.33 at 27° from [101], with a root mean square of 3.50. On their own k-mesh, these sums have 0.42 states per eV and atom at the Fermi level.", "The resistivity times λ is 18.6 × 10⁻¹⁶ Ω m² along b, 18.9 at 8° from [10−1] and 21.6 at 23° from the normal to the ab plane, with a harmonic mean of 19.6."]}, "run_times": {"this_property": ["r²SCAN+rVV10 single point with band energies, 5 runs (9 atoms, 288 k-points): from 14 s (bands at 128 k-points) to 22 s (bands at 320 k-points) on 16 vCPUs, summing to 92 s.", "BoltzTraP2, band interpolation and Boltzmann transport, 3 runs (9 atoms): from 4 s (5 bands, 128 irreducible k-points) to 7 s (6 bands, 853 irreducible k-points) on 4 vCPUs (AMD EPYC), summing to 17 s.", "Together these used 26 vCPU-minutes."]}}